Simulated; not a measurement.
{"formula": "LaTiO3", "space_group": "Pnma", "property": "phonon spectrum", "method": {"name": "harmonic phonons by finite displacements in r²SCAN+U", "program": "The DFT code for the forces and phonopy 4.13 for the interpolation, with our own scripts for the force constants and sums", "known_error": "In our tests of r²SCAN on magnetic insulators, mostly with a U, the highest optical frequency at Γ, without any longitudinal shift, was typically 1% from the measured one and at worst 35% (17 crystals), and the entropy, which lacks the spins' part, up to 22% too low (4)."}, "notes": ["The force constants are from frozen waves at 8 distinct wavevectors, on a superlattice that is at least 11 Å across.", "The LO–TO splitting is from Born charges and ε∞ found by perturbation theory with PBEsol+U, on the crystal as relaxed in PBEsol+U, with a U of 4 eV on Ti, so the longitudinal modes and the highest frequency are less sure than the rest.", "The sums over the modes are given whether or not the crystal survives to each temperature, and leave out anharmonicity, thermal expansion and the spins' part.", "An instability between the calculated wavevectors could be missed, as could a weak one to a uniform strain.", "The Debye temperature is that of a Debye spectrum with the same mean frequency, and can lie far from the usual one, which rests on the sound waves.", "The dispersion's lines are in the reciprocal axes of the conventional cell, and run from Γ up to the wave that doubles the primitive cell. A point with * is interpolated, which is least sure for the lowest branches, and can make a real mode imaginary. At ζ = 0 the longitudinal modes have their shift for that direction.", "Wavevectors q are in the reciprocal axes of the conventional cell.", "The remaining notes are on the crystal's structure and ground state.", "r²SCAN+U can choose the wrong magnetic order, or give one to a crystal that really has none.", "A U can give moments to a compound with one d electron that really has none, as it does the metal SrVO₃, and VO₂, whose ions really pair."], "caution": "The crystal's structure or ground state is in some doubt; see the notes after the results.", "values": {"has_imaginary_modes": false, "highest_frequency_cm-1": 656, "optical_frequencies_at_gamma_cm-1": [92, 95, 103, 114, 118, 129, 131, 140, 142, 158, 169, 170, 174, 185, 185, 194, 195, 238, 240, 252, 252, 278, 287, 289, 294, 296, 297, 300, 308, 308, 312, 326, 334, 337, 344, 353, 355, 368, 374, 400, 411, 412, 413, 426, 464, 465, 472, 480, 483, 493, 510, 515, 517, 526, 618, 625, 655], "frequencies_at_zone_boundary_cm-1": {"q = (0, 1/2, 0)": [66, 66, 73, 73, 108, 108, 110, 110, 123, 123, 128, 128, 167, 167, 172, 172, 192, 192, 216, 216, 229, 229, 273, 273, 284, 284, 290, 290, 304, 304, 305, 305, 306, 306, 342, 342, 348, 348, 354, 354, 404, 404, 409, 409, 418, 418, 446, 446, 455, 455, 476, 476, 500, 500, 516, 516, 632, 632, 646, 646], "q = (1/2, 0, 1/2)": [71, 71, 73, 73, 93, 93, 110, 110, 112, 112, 142, 142, 175, 175, 189, 189, 197, 197, 237, 237, 250, 250, 251, 251, 262, 262, 273, 273, 291, 291, 294, 294, 314, 314, 334, 334, 337, 337, 355, 355, 356, 356, 406, 406, 413, 413, 476, 476, 484, 484, 496, 496, 508, 508, 515, 515, 598, 598, 642, 642], "q = (1/2, 0, 0)": [71, 71, 85, 85, 97, 97, 101, 101, 113, 113, 126, 126, 173, 173, 204, 204, 210, 210, 212, 212, 232, 232, 264, 264, 271, 271, 278, 278, 292, 292, 312, 312, 327, 327, 338, 338, 354, 354, 357, 357, 370, 370, 383, 383, 391, 391, 453, 453, 489, 489, 499, 499, 500, 500, 509, 509, 615, 615, 645, 645], "q = (1/2, 1/2, 0)": [73, 73, 73, 73, 98, 98, 98, 98, 121, 121, 121, 121, 195, 195, 195, 195, 210, 210, 210, 210, 256, 256, 256, 256, 287, 287, 287, 287, 308, 308, 308, 308, 328, 328, 328, 328, 352, 352, 352, 352, 368, 368, 368, 368, 425, 425, 425, 425, 474, 474, 474, 474, 509, 509, 509, 509, 639, 639, 639, 639], "q = (1/2, 1/2, 1/2)": [75, 75, 75, 75, 100, 100, 100, 100, 124, 124, 124, 124, 193, 193, 193, 193, 215, 215, 215, 215, 235, 235, 235, 235, 273, 273, 273, 273, 298, 298, 298, 298, 329, 329, 329, 329, 366, 366, 366, 366, 376, 376, 376, 376, 432, 432, 432, 432, 487, 487, 487, 487, 500, 500, 500, 500, 631, 631, 631, 631], "q = (0, 0, 1/2)": [86, 86, 87, 87, 94, 94, 106, 106, 113, 113, 137, 137, 167, 167, 185, 185, 216, 216, 223, 223, 226, 226, 249, 249, 250, 250, 291, 291, 296, 296, 306, 306, 325, 325, 326, 326, 336, 336, 340, 340, 367, 367, 394, 394, 410, 410, 472, 472, 491, 491, 497, 497, 501, 501, 505, 505, 636, 636, 650, 650], "q = (0, 1/2, 1/2)": [87, 87, 95, 95, 97, 97, 98, 98, 111, 111, 123, 123, 176, 176, 192, 192, 213, 213, 214, 214, 235, 235, 237, 237, 276, 276, 280, 280, 306, 306, 312, 312, 318, 318, 328, 328, 338, 338, 354, 354, 375, 375, 381, 381, 420, 420, 435, 435, 480, 480, 496, 496, 505, 505, 506, 506, 647, 647, 648, 648]}, "dispersion_cm-1": {"(ζ, 0, 0)": {"ζ = 0": [0, 0, 0, 92, 95, 103, 114, 121, 129, 131, 140, 142, 158, 170, 174, 185, 185, 194, 195, 202, 240, 242, 252, 252, 278, 287, 289, 294, 296, 297, 302, 308, 312, 315, 334, 337, 344, 353, 355, 368, 374, 400, 401, 411, 412, 426, 430, 464, 465, 472, 480, 493, 510, 515, 516, 526, 616, 618, 625, 655], "ζ = 1/4*": [45, 51, 69, 85, 92, 104, 105, 115, 121, 123, 130, 132, 158, 184, 185, 191, 195, 200, 212, 219, 225, 232, 250, 263, 263, 279, 279, 288, 295, 305, 309, 316, 317, 330, 337, 343, 344, 347, 353, 361, 370, 389, 391, 397, 398, 431, 441, 441, 474, 477, 493, 496, 510, 512, 513, 515, 614, 622, 629, 653], "ζ = 1/2": [71, 71, 85, 85, 97, 97, 101, 101, 113, 113, 126, 126, 173, 173, 204, 204, 210, 210, 212, 212, 232, 232, 264, 264, 271, 271, 278, 278, 292, 292, 312, 312, 327, 327, 338, 338, 354, 354, 357, 357, 370, 370, 383, 383, 391, 391, 453, 453, 489, 489, 499, 499, 500, 500, 509, 509, 615, 615, 645, 645]}, "(0, ζ, 0)": {"ζ = 0": [0, 0, 0, 92, 95, 103, 114, 118, 129, 131, 140, 142, 169, 170, 174, 178, 185, 194, 195, 213, 238, 240, 252, 252, 278, 287, 289, 294, 296, 298, 300, 308, 308, 312, 326, 334, 337, 353, 355, 368, 374, 400, 411, 412, 413, 426, 447, 464, 465, 472, 483, 486, 493, 510, 517, 526, 618, 625, 641, 655], "ζ = 1/4*": [35, 39, 62, 88, 94, 99, 115, 119, 127, 128, 134, 137, 167, 171, 173, 174, 188, 193, 200, 218, 236, 238, 260, 260, 280, 286, 288, 294, 295, 298, 306, 306, 311, 327, 333, 335, 337, 354, 355, 361, 368, 407, 410, 410, 412, 430, 448, 458, 462, 472, 474, 480, 491, 511, 511, 523, 623, 633, 639, 653], "ζ = 1/2": [66, 66, 73, 73, 108, 108, 110, 110, 123, 123, 128, 128, 167, 167, 172, 172, 192, 192, 216, 216, 229, 229, 273, 273, 284, 284, 290, 290, 304, 304, 305, 305, 306, 306, 342, 342, 348, 348, 354, 354, 404, 404, 409, 409, 418, 418, 446, 446, 455, 455, 476, 476, 500, 500, 516, 516, 632, 632, 646, 646]}, "(0, 0, ζ)": {"ζ = 0": [0, 0, 0, 92, 95, 103, 115, 118, 129, 131, 140, 142, 158, 169, 174, 185, 185, 194, 195, 203, 238, 240, 252, 257, 278, 287, 289, 294, 296, 297, 300, 308, 308, 314, 326, 334, 344, 353, 355, 361, 371, 400, 411, 412, 413, 422, 464, 465, 472, 480, 481, 483, 493, 510, 515, 517, 618, 625, 650, 655], "ζ = 1/4*": [50, 54, 84, 89, 93, 99, 112, 114, 116, 126, 126, 141, 159, 181, 181, 187, 199, 200, 201, 212, 227, 230, 240, 252, 273, 286, 289, 293, 295, 298, 299, 305, 319, 321, 327, 334, 342, 343, 347, 354, 363, 383, 401, 402, 406, 436, 440, 480, 481, 485, 489, 491, 499, 507, 509, 512, 628, 632, 645, 656], "ζ = 1/2": [86, 86, 87, 87, 94, 94, 106, 106, 113, 113, 137, 137, 167, 167, 185, 185, 216, 216, 223, 223, 226, 226, 249, 249, 250, 250, 291, 291, 296, 296, 306, 306, 325, 325, 326, 326, 336, 336, 340, 340, 367, 367, 394, 394, 410, 410, 472, 472, 491, 491, 497, 497, 501, 501, 505, 505, 636, 636, 650, 650]}}, "density_of_states": {"bin_width_cm-1": 40, "percent_of_modes": [0, 4, 11, 5, 8, 9, 7, 11, 11, 7, 4, 5, 11, 0, 0, 4, 3]}, "mean_frequency_cm-1": 309, "mean_frequency_by_element_cm-1": {"La": 124, "Ti": 303, "O": 373}, "debye_temperature_of_the_mean_frequency_K": 593, "widest_gap_cm-1": 72, "branch_groups": [{"branches": 12, "range_cm-1": [0, 142], "kinetic_energy_percent": {"La": 86}}, {"branches": 44, "range_cm-1": [158, 526], "kinetic_energy_percent": {"O": 71, "Ti": 25}}, {"branches": 4, "range_cm-1": [598, 656], "kinetic_energy_percent": {"O": 93}}], "zero_point_energy_meV_per_atom": 57.5, "vibrational_free_energy_meV_per_atom": {"50 K": 57, "100 K": 56, "200 K": 45, "298 K": 27, "600 K": -67, "1000 K": -248}, "vibrational_entropy_J_per_K_mol_atoms": {"50 K": 1.5, "100 K": 5.3, "200 K": 14.1, "298 K": 21.5, "600 K": 37.1, "1000 K": 49.4}, "isochoric_heat_capacity_J_per_K_mol_atoms": {"50 K": 3.2, "100 K": 8.7, "200 K": 16.6, "298 K": 20.3, "600 K": 23.6, "1000 K": 24.4}, "isochoric_specific_heat_at_298_K_J_per_g_K": 0.432, "mean_on_site_force_constant_N_per_m": {"La": 167, "Ti": 290, "O": 150}, "rms_displacement_along_one_axis_at_298_K_Å": {"La": 0.076, "Ti": 0.062, "O": 0.085}, "rms_displacement_along_one_axis_at_0_K_Å": {"La": 0.034, "Ti": 0.037, "O": 0.058}, "rms_displacement_by_axis_at_298_K_Å": {"La": {"a": 0.08, "b": 0.076, "c": 0.074}, "Ti": {"a": 0.064, "b": 0.061, "c": 0.06}, "O": {"a": 0.089, "b": 0.086, "c": 0.082}}}, "measured": ["The measured highest Raman-active phonon that isn't an LO mode is 655 cm⁻¹, at room temperature, by Raman scattering, on an arc-melted bulk sample (Iliev et al., arXiv:physics/0310097, 2003).", "A measured frequency includes anharmonicity, which a harmonic one leaves out, and a mode that the measurement doesn't see can lie higher.", "Measured: highest zone-centre phonon 655 cm⁻¹ (300 K, polarized micro-Raman)."], "structure": {"cell": {"a": 5.637, "b": 7.963, "c": 5.621}, "sites": [["La", "4c", 0.0517, 0.25, 0.4922], ["Ti", "4a", 0, 0, 0], ["O", "4c", 0.4907, 0.25, 0.585], ["O", "8d", 0.1999, 0.5424, 0.7093]], "relaxed_in": "r²SCAN+U (U = 1.4 eV on Ti)", "starting_structure": "a measured one from the Crystallography Open Database"}, "ground_state": {"method": "r²SCAN+U", "program": "dft", "energy_above_hull_meV_per_atom": 0, "magnetic_order": "antiferromagnetic"}, "notes_on_the_results": {"notes": ["The optical frequencies at Γ are without the shift of the longitudinal modes, which takes none above the highest.", "The zone's boundary is listed only where a wave doubles the cell. The softest mode there has 76% of its kinetic energy on La, 13% on O and 11% on Ti, and moves the atoms mostly along a. La moves furthest.", "The forces are those of its calculated antiferromagnetic order at 0 K.", "The remaining notes are on the crystal's structure and ground state.", "The lowest calculated mixture of competing phases rests on the fitted energy of Ti, with which that metal's compounds are usually off by 0.1 eV for each of its atoms, and seldom by over 0.3. Alloys and other metal-rich compounds of Ti are left out in r²SCAN+U, and one of them might lower the mixture."]}, "run_times": {"this_property": ["r²SCAN+U single point, 81 runs (spin-polarised): from 27 s (20 atoms, 128 k-points) to 3.8 min (40 atoms, 64 k-points) on 16 vCPUs, summing to 2.8 h.", "PBEsol+U single point, 4 runs (20 atoms, spin-polarised): from 10 s (24 k-points, light settings) to 19 s (36 k-points) on 4 vCPUs (AMD EPYC), summing to 60 s.", "PBEsol+U single point (20 atoms, 150 k-points, spin-polarised): 18 s on 16 vCPUs (AMD EPYC).", "PBEsol+U search for the lowest filling of the orbitals, 2 runs (20 atoms, 18 k-points, spin-polarised, light settings): 11 to 63 s each on 4 vCPUs (AMD EPYC).", "PBEsol+U relaxation (20 atoms, 36 k-points, spin-polarised, 7 steps): 19 s on 16 vCPUs (Intel Xeon).", "PBEsol+U single point with band energies, 3 runs (20 atoms, 150 k-points, spin-polarised): from 20 s (bands at 10 k-points) to 28 s (bands at 92 k-points) on 16 vCPUs, summing to 70 s.", "PBEsol+U DFPT permittivity and Born charges with their ground state (20 atoms, 72 k-points, 288-point k-mesh for the field's response in a reduced basis, spin-polarised): 4.9 min on 16 vCPUs (AMD EPYC).", "phonopy, phonon spectrum and thermal properties from given force constants (20 atoms): 4 s on 4 vCPUs (AMD EPYC).", "phonopy, phonon density of states from given force constants (20 atoms): 2 s on 4 vCPUs (AMD EPYC).", "phonopy, phonon dispersion from given force constants (20 atoms): 1 s on 4 vCPUs (AMD EPYC).", "Together these used 47 vCPU-hours."]}}